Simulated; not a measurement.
{"formula": "FeRh5Ga6", "space_group": "Immm", "property": "magnetic moments under pressure", "method": {"name": "r²SCAN, from cells of slightly less and more volume with the shape and atoms relaxed, at 0 K", "program": "dft", "known_error": "In our tests of r²SCAN on three strongly magnetic metals, the net moment's fall with pressure was within 12% of the measured one in two of them, but three times too small in YFe₂, and in 29 crystals whose d ln m/d ln V was 1 or more, another meta-GGA found no magnetic order in half, and typically differed by a factor of two in the rest."}, "notes": ["The remaining notes are on the crystal's structure and ground state.", "r²SCAN puts the magnetic metals Cr, Fe and Co too low in energy beside many of their compounds, so one that has been made can seem unstable, most of all where that element is among its competing phases.", "r²SCAN can give a metal moments that are too large, or that the real one lacks, and can choose the wrong order."], "structure": {"cell": {"a": 4.231, "b": 5.936, "c": 12.719}, "sites": [["Fe", "2a", 0, 0, 0], ["Rh", "2d", 0.5, 0, 0.5], ["Rh", "4i", 0, 0, 0.3362], ["Rh", "4j", 0.5, 0, 0.1729], ["Ga", "4h", 0, 0.2619, 0.5], ["Ga", "8l", 0, 0.2443, 0.1629]], "relaxed_in": "r²SCAN", "starting_structure": "a calculated one from the Alexandria database"}, "values": {"log_moment_slope_with_log_volume": 3.41, "hydrostatic_bulk_modulus_GPa": 192}, "ground_state": {"method": "r²SCAN", "program": "dft", "energy_above_hull_meV_per_atom": 43, "magnetic_order": "antiferromagnetic"}, "notes_on_the_results": {"notes": ["With 2% less and more volume (steps of 0.02 in ln V), and the shape and atoms relaxed, in the same magnetic order, the pressure changes by +4.04 and −3.64 GPa, which is a bulk modulus of 192 GPa. Each 1% of volume changes a by 0.34%, b by 0.29% and c by 0.36%.", "The integral of the spin density's size, which is 0.22 μB per atom, changes by −6.74% when squeezed and by +6.90% when stretched, so d ln m/d ln V is 3.41."]}, "run_times": {"this_property": ["r²SCAN relaxation in a fixed cell, 9 runs (24 atoms, 288 k-points, spin-polarised): from 85 s (3 steps) to 3.3 min (4 steps) on 16 vCPUs, summing to 23 min."]}}